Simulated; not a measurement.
{"formula": "Sc3Mg3In2", "space_group": "Pm", "property": "Bader charges", "method": {"name": "r²SCAN, with Bader's analysis of the density", "program": "our DFT code", "known_error": "In our tests on over 100 crystals, our DFT code's and VASP's mean charges of an element differed by 0.01 e in the median, and by about 0.3 e at most, in perchlorates, where our DFT code's match a calculation with all the electrons."}, "notes": ["Sites are numbered by element in the order of the structure's list, and are given only where an element's atoms differ by 0.05 e or more.", "A Bader charge is not an oxidation state: in a salt it's usually smaller, and in an alloy it also counts how the atoms share the space.", "Our own script averages the atoms' charges, and gives any maximum of the density on a bond between two like atoms of a non-metal or metalloid to those atoms.", "Electrons between the atoms, as in an electride, count as an atom's unless the density has a maximum there."], "structure": {"cell": {"a": 6.19, "b": 5.055, "c": 6.249, "beta": 114.44}, "sites": [["Sc", "1a", 0, 0, 0], ["Sc", "1a", 0.4616, 0, 0.5096], ["Sc", "1b", 0.6629, 0.5, 0.2944], ["Mg", "1a", 0.9589, 0, 0.4939], ["Mg", "1b", 0.1872, 0.5, 0.7885], ["Mg", "1b", 0.6969, 0.5, 0.7989], ["In", "1a", 0.5001, 0, 1.003], ["In", "1b", 0.1649, 0.5, 0.2972]], "relaxed_in": "r²SCAN", "starting_structure": "a calculated one from the Open Quantum Materials Database"}, "values": {"mean_charges_e": {"Sc": 1.13, "Mg": 0.73, "In": -2.8}, "charges_of_unlike_sites_e": {"Sc1": 1.19, "Sc2": 1.06, "Sc3": 1.15, "Mg1": 0.4, "Mg2": 1.29, "Mg3": 0.5}, "mean_basin_volumes_Å3": {"Sc": 15.5, "Mg": 13.7, "In": 45.2}}, "ground_state": {"method": "r²SCAN", "program": "our DFT code", "energy_above_hull_meV_per_atom": 25, "magnetic_order": "none"}, "run_times": {"this_property": ["Our DFT code, r²SCAN single point with Bader charges (8 atoms, 512 k-points): 17 s on 16 vCPUs (AMD EPYC)."]}}